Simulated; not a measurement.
{"formula": "LiBO2", "space_group": "I-42d", "property": "Seebeck coefficient against doping and temperature", "of": {"carriers": "electrons"}, "method": {"name": "Boltzmann equation at a constant relaxation time, on r²SCAN's bands with spin–orbit coupling", "program": "The DFT code and BoltzTraP2 26.3.1", "known_error": "In our only tests with gaps over 1 eV in r²SCAN, on three oxides and TiCoSb, whose gaps reach 2.2 eV, it fell short of all 14 measured coefficients, typically by a third."}, "notes": ["BoltzTraP2 interpolated the bands from 166 k-points that symmetry leaves distinct, and misses further points near the edges by about 1 meV.", "Each mass is that of one parabolic band with as many electrons and the same conductivity or Seebeck coefficient.", "The values without an axis are for grains of all orientations side by side.", "While one sign of carrier conducts, the coefficient depends on how the relaxation time changes with energy, and not on its length. The second set of values has scattering in proportion to the density of states, which in doped crystals missed measurements by more, nearly always falling short, and sometimes had the wrong sign.", "The highest power factor is sought among the dopings of 10¹⁷ to 10²¹ per cm³ that give the coefficient the carriers' own sign, and leave the Fermi level within 0.5 eV of the gap.", "Doping only moves the Fermi level in the static crystal's bands, which is crude at 10²¹ per cm³. Phonon drag and polarons are left out, and whether the crystal can be so doped or so heated isn't calculated.", "The remaining notes are on the crystal's structure and ground state.", "The measured crystal that matches it was made under high pressure, and may be only metastable at normal pressure.", "The gap in r²SCAN is typically 20 to 30% too narrow, by our tests."], "caution": "Some of these results are doubtful; see the notes after them.", "values": {"net_doping_per_cm3": [1e+18, 1e+19, 1e+20, 1e+21], "seebeck_coefficient_microvolt_per_K": {"300 K": [-414, -222, -73, null], "600 K": [-503, -307, -130, null], "900 K": [-556, -359, -173, null]}, "seebeck_coefficient_with_scattering_by_density_of_states_microvolt_per_K": {"300 K": [-366, -180, -50, null], "600 K": [-457, -263, -97, null], "900 K": [-510, -313, -134, null]}, "seebeck_coefficient_by_axis_microvolt_per_K": {"a": {"300 K": [-414, -222, -73, null], "600 K": [-503, -307, -131, null], "900 K": [-556, -359, -173, null]}, "c": {"300 K": [-413, -222, -73, null], "600 K": [-503, -307, -130, null], "900 K": [-555, -358, -172, null]}}, "conductivity_over_relaxation_time_1e18_per_ohm_m_s": {"300 K": [0.052, 0.52, 5.2, null], "600 K": [0.052, 0.52, 5.1, null], "900 K": [0.051, 0.51, 5.1, null]}, "conductivity_over_relaxation_time_by_axis_1e18_per_ohm_m_s": {"a": {"300 K": [0.048, 0.48, 4.8, null], "600 K": [0.048, 0.48, 4.8, null], "900 K": [0.048, 0.48, 4.7, null]}, "c": {"300 K": [0.06, 0.6, 5.9, null], "600 K": [0.06, 0.6, 5.9, null], "900 K": [0.059, 0.59, 5.8, null]}}, "fermi_level_above_the_conduction_band_bottom_eV": {"300 K": [-0.06, 0.01, 0.14, null], "600 K": [-0.17, -0.05, 0.13, null], "900 K": [-0.31, -0.12, 0.1, null]}, "conductivity_mass_in_electron_masses": {"300 K": [0.54, 0.54, 0.55, null], "600 K": [0.54, 0.54, 0.55, null], "900 K": [0.55, 0.55, 0.55, null]}, "seebeck_mass_in_electron_masses": {"300 K": [0.54, 0.54, 0.54, null], "600 K": [0.54, 0.54, 0.54, null], "900 K": [0.54, 0.54, 0.54, null]}, "highest_power_factor_over_relaxation_time_1e10_W_per_m_K2_s": {"300 K": 3.1, "600 K": 8.7, "900 K": 16}, "doping_at_that_power_factor_per_cm3": {"300 K": 4e+19, "600 K": 1e+20, "900 K": 2e+20}, "seebeck_coefficient_at_that_power_factor_microvolt_per_K": {"300 K": -130, "600 K": -130, "900 K": -133}, "gap_of_these_bands_eV": 8.14}, "structure": {"cell": {"a": 4.177, "c": 6.535}, "sites": [["Li", "4a", 0, 0, 0], ["B", "4b", 0, 0, 0.5], ["O", "8d", 0.3412, 0.25, 0.125]], "relaxed_in": "r²SCAN", "starting_structure": "a measured one from the Crystallography Open Database"}, "ground_state": {"method": "r²SCAN", "program": "dft", "energy_above_hull_meV_per_atom": 0, "magnetic_order": "none"}, "notes_on_the_results": {"notes": ["The bands have a gap of 8.14 eV, against a gap of 8.14 eV without spin–orbit coupling.", "Within 0.3 eV of their bottom, the conduction bands have minima at Γ (one valley).", "A null Seebeck coefficient at one doping is where the Fermi level would lie over 0.5 eV beyond the gap, which wasn't calculated."]}, "run_times": {"this_property": ["r²SCAN+SOC single point with band energies, 2 runs (8 atoms, 144 k-points): 4 s (bands at 75 k-points) and 6 s (bands at 108 k-points) on 16 vCPUs (AMD EPYC).", "r²SCAN+SOC single point with band energies (8 atoms, 144 k-points, bands at 19 k-points): 11 s on 4 vCPUs (Intel Xeon).", "BoltzTraP2, band interpolation and Boltzmann transport (8 atoms, 14 bands, 166 irreducible k-points): 21 s on 4 vCPUs (AMD EPYC).", "BoltzTraP2, band interpolation and search for valleys (8 atoms, 14 bands, 166 irreducible k-points): 6 s on 4 vCPUs (AMD EPYC).", "Together these used 5.2 vCPU-minutes."]}}